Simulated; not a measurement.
{"formula": "Li8PtO6", "space_group": "R-3", "property": "surface energy and band edges", "of": {"face": "(1 0 -1 1)", "termination": "Li, with O at 0.45 Å beneath it as cut"}, "method": {"name": "r²SCAN on a slab, with HSE06 for the band edges that are marked so", "program": "dft", "known_error": "In our tests on ten faces, ionisation energies were on average 0.4 eV off in HSE06 and 0.8 in r²SCAN, and up to 1.1 and 1.7 too low (MgO), and seven faces' affinities 0.3 and 0.4 eV off on average, and up to 0.9 and 1.2; the surface energy is untested."}, "notes": ["The cut parts a slightly buckled plane of atoms, and a face that ends in the whole plane can have very different values.", "The cut breaks 35.5 Li–O (1.87 to 2.33 Å) bonds per nm², for the two new faces together.", "The slab is bare and stoichiometric. A learned potential (PET-OMat) chose its cut and starting positions, from which r²SCAN relaxed it, with its middle held. A reconstruction may have been missed.", "The values leave out spin–orbit coupling.", "The remaining notes are on the crystal's structure and ground state.", "In our tests on compounds of Rh, Ir, Pd, Pt or Au with oxygen or a halogen, the gap in r²SCAN was typically 30 to 50% narrower than HSE06's, which may itself be too wide."], "caution": "Some of these results are doubtful; see the notes after them.", "values": {"surface_energy_J_per_m2": 0.97, "ionisation_energy_eV": 3.82, "electron_affinity_eV": 1.15, "ionisation_energy_hse06_eV": 4.68, "electron_affinity_hse06_eV": 0.66, "gap_at_face_eV": 2.67, "tensile_surface_stress_averaged_over_directions_N_per_m": 1.1, "outer_atoms_move_out_from_slab_middle_A": {"Li": 0.09}}, "structure": {"cell": {"a": 5.391, "c": 14.95}, "sites": [["Li", "6c", 0, 0, 0.3424], ["Li", "18f", 0.0172, 0.3158, 0.2158], ["Pt", "3a", 0, 0, 0], ["O", "18f", 0.0122, 0.3168, 0.0803]], "relaxed_in": "r²SCAN", "starting_structure": "a calculated one from the Materials Project", "slab": {"atoms": 75, "thickness_A": 22.3, "surface_cell": {"a": 5.39, "b": 5.88, "gamma": 117.3}}}, "ground_state": {"method": "r²SCAN", "program": "dft", "energy_above_hull_meV_per_atom": 0, "magnetic_order": "none"}, "notes_on_the_results": {"notes": ["Relaxing forms new Li–O bonds of 1.99 Å in place of severed ones.", "It moves Li atoms by up to 1.1 Å, so the values are of a face that has rearranged, and may no longer end as it was cut."]}, "run_times": {"this_property": ["The learned potential PET-OMat, first guess at the structure, which DFT may not use (15 atoms): 9 s on 4 vCPUs (AMD EPYC).", "The learned potential PET-OMat, screening and relaxations of candidate slabs, 3 runs (at most 128 atoms): from 75 s (1 face) to 7.0 min (14 faces) on 16 vCPUs (Intel Xeon), summing to 10 min.", "r²SCAN relaxation in a fixed cell, 6 runs (cell with vacuum): from 9 s (45 atoms, 9 k-points, 5 steps) to 48 s (120 atoms, 12 k-points, 5 steps) on 16 vCPUs (AMD EPYC), summing to 2.4 min.", "r²SCAN single point, 5 runs: from 9 s (15 atoms, 96 k-points) to 18 s (45 atoms, 16 k-points, cell with vacuum) on 4 vCPUs (AMD EPYC), summing to 65 s.", "r²SCAN single point, 7 runs (cell with vacuum): from 7 s (45 atoms, 9 k-points) to 42 s (120 atoms, 15 k-points) on 16 vCPUs (AMD EPYC), summing to 2.1 min.", "r²SCAN single point with band energies, 3 runs (cell with vacuum): from 16 s (75 atoms, 16 k-points, bands at 14 k-points) to 67 s (120 atoms, 15 k-points, bands at 22 k-points) on 16 vCPUs, summing to 2.2 min.", "r²SCAN single point with band energies, 2 runs (15 atoms, bands at 1 k-point): 5 s (81 k-points) and 5 s (4×4×4 k-mesh) on 4 vCPUs (AMD EPYC).", "HSE06 single point with band energies (15 atoms, 81 k-points, bands at 2 k-points): 14 s on 16 vCPUs (AMD EPYC).", "HSE06 single point, 3 runs (cell with vacuum): from 23 s (45 atoms, 9 k-points) to 83 s (75 atoms, 6 k-points) on 16 vCPUs (AMD EPYC), summing to 2.2 min.", "Together these used 5.2 vCPU-hours.", "These runs were for 3 cuts of its faces together."]}}